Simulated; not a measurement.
{"formula": "Ba3TiAs4", "space_group": "Pnma", "property": "electric field gradients and quadrupole couplings", "method": {"name": "r²SCAN+rVV10", "program": "dft", "known_error": "In our tests on 74 crystals, 83 quadrupole couplings of various elements lay typically 10% from the measured ones, and within 25% four times in five, though small ones can be far off."}, "notes": ["The gradients are for atoms at rest. Vzz is the tensor's principal value of largest size. A coupling is the size of eQVzz/h, for the isotope's tabulated quadrupole moment Q (Stone, IAEA, INDC(NDS)-0833, 2021). A site's number counts its element's sites in the structure's order."], "caution": "Some of these results are doubtful; see the notes after them.", "structure": {"cell": {"a": 8.833, "b": 11.028, "c": 10.052}, "sites": [["Ba", "4c", 0.1613, 0.25, 0.0906], ["Ba", "8d", 0.044, 0.5474, 0.3118], ["Ti", "4c", 0.2673, 0.25, 0.5386], ["As", "4c", 0.0298, 0.25, 0.4201], ["As", "4c", 0.2034, 0.25, 0.7682], ["As", "8d", 0.125, 0.5438, 0.9716]], "relaxed_in": "r²SCAN+rVV10", "starting_structure": "a calculated one from the Alexandria database"}, "values": {"sites": {"Ba1": {"Vzz_1e21_V_per_m2": -7.79, "asymmetry": 0.97, "isotope": "137Ba", "quadrupole_coupling_size_MHz": 44.4, "highest_NQR_line_MHz": 25.5}, "Ba2": {"Vzz_1e21_V_per_m2": 7.68, "asymmetry": 0.37, "isotope": "137Ba", "quadrupole_coupling_size_MHz": 43.8, "highest_NQR_line_MHz": 22.4}, "Ti": {"Vzz_1e21_V_per_m2": -1.73, "asymmetry": 0.55, "isotope": "49Ti", "quadrupole_coupling_size_MHz": 10.4, "highest_NQR_line_MHz": 2.15}, "As1": {"Vzz_1e21_V_per_m2": -10.2, "asymmetry": 0.31, "Vzz_axis": "towards a neighbouring Ti", "isotope": "75As", "quadrupole_coupling_size_MHz": 76.4, "highest_NQR_line_MHz": 38.8}, "As2": {"Vzz_1e21_V_per_m2": -7.02, "asymmetry": 0.28, "Vzz_axis": "towards a neighbouring Ti", "isotope": "75As", "quadrupole_coupling_size_MHz": 52.8, "highest_NQR_line_MHz": 26.8}, "As3": {"Vzz_1e21_V_per_m2": 25.5, "asymmetry": 0.35, "Vzz_axis": "towards a neighbouring As", "isotope": "75As", "quadrupole_coupling_size_MHz": 192, "highest_NQR_line_MHz": 97.7}}}, "ground_state": {"method": "r²SCAN+rVV10", "program": "dft", "energy_above_hull_meV_per_atom": 26, "magnetic_order": "none"}, "notes_on_the_results": {"notes": ["By Löwdin's projections, As1's p orbital along the axis of Vzz holds 1.35 electrons, and the two across it 1.31 each on average; As2's p orbital along the axis of Vzz holds 1.31 electrons, and the two across it 1.28 each on average; As3's p orbital along the axis of Vzz holds 0.98 electrons, and the two across it 1.39 each on average. These counts move charge from anions to cations, so they compare only between sites with like neighbours, and to about 0.03 electron. In our tests such counts followed large changes of a gradient, but not always those of about 10%.", "Where the asymmetry is near 1, Vzz's sign and axis say little.", "The remaining notes are on the crystal's structure and ground state.", "At its size, the gap in r²SCAN+rVV10 is typically 20 to 40% too narrow, by our tests, and can be under half the real one."]}, "run_times": {"this_property": ["r²SCAN+rVV10 single point with electric field gradients (32 atoms, 54 k-points): 33 s on 16 vCPUs (Intel Xeon).", "r²SCAN+rVV10 single point (32 atoms, 54 k-points): 85 s on 16 vCPUs (Intel Xeon).", "Together these used 31 vCPU-minutes."]}}